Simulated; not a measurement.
{"formula": "CsH2PO4", "space_group": "P2_1/m", "property": "relaxed structure and ground state", "method": {"name": "optB86b-vdW", "program": "VASP 6.6.1", "in_general": "The crystal is relaxed with density functional theory in VASP, a plane-wave PAW code, using optB86b-vdW, a nonlocal van der Waals functional, with spin. DFT starts from a learned potential's guess (PET-MAD or PET-OMat) where that lies near the starting structure, and from the starting structure too where the guess goes far. A few collinear magnetic orders are tried wherever a moment survives, and the relaxation keeps the starting symmetry unless such an order lowers it. All this is at 0 K, for perfectly ordered crystals, without zero-point energy, spin–orbit coupling or a Hubbard U. VASP gives the energies, forces and stresses, and our own optimiser moves the atoms and the cell, with the stress corrected for the finite cutoff.", "caveats": ["In the real crystal, the H of each of the shortest hydrogen bonds lies in one of two places at random. Here it lies midway between them."]}, "values": {"volume_Å3_per_atom": 14.25, "density_g_per_cm3": 3.35, "formation_energy_eV_per_atom": -1.91, "band_gap_eV": 5.35, "least_direct_gap_eV": 5.46, "magnetic_order": "none"}, "structure": {"cell": {"a": 4.921, "b": 6.239, "c": 7.819, "beta": 108.28}, "sites": [["Cs", "2e", 0.4762, 0.25, 0.7363], ["H", "2a", 0, 0, 0], ["H", "2e", 0.675, 0.25, 0.3569], ["P", "2e", 0.0264, 0.25, 0.2363], ["O", "2e", 0.3485, 0.25, 0.3215], ["O", "2e", 0.8927, 0.25, 0.3972], ["O", "4f", 0.0893, 0.5452, 0.8773]], "relaxed_in": "optB86b-vdW", "starting_structure": "a calculated one from the Materials Project", "before_relaxation": {"space_group": "P2_1/m", "cell": {"a": 4.949, "b": 6.589, "c": 8.039, "beta": 107.82}, "sites": [["Cs", "2e", 0.4494, 0.25, 0.7318], ["H", "2a", 0, 0, 0], ["H", "2e", 0.6723, 0.25, 0.345], ["P", "2e", 0.0316, 0.25, 0.2298], ["O", "2e", 0.3501, 0.25, 0.318], ["O", "2e", 0.8885, 0.25, 0.3828], ["O", "4f", 0.0796, 0.5555, 0.8802]]}}, "measured": ["Measured at an unlisted temperature, in space group P2_1: a = 4.883 Å, b = 6.372 Å, c = 7.906 Å and β = 107.73° (Itoh et al., Journal of the Physical Society of Japan 52, 2626, 1983; COD 1535907). That crystal had deuterium in place of hydrogen. The relaxed volume is 2.7% smaller. The relaxed crystal is more symmetric than the measured one: its cell's shape differs by strains of up to 1.7%, and its atoms are displaced by up to 0.21 Å."], "notes_on_the_results": {"notes": ["Relaxed CsH₂PO₄: space group P2_1/m, 16 atoms in the primitive cell, 14.25 Å³ per atom, 3.35 g/cm³", "Neighbours: Cs has 13 O at 3.09 to 3.83 Å. H1 has 2 O at 1.21 Å (180° apart). H2 has 1 O at 1.02 Å, and faces 1 O at 1.54 Å (O–H···O 173°). P has 4 O (1 at 1.51, 2 at 1.56 and 1 at 1.59 Å). O1 has 1 P at 1.51 Å and 3 Cs (1 at 3.10 and 2 at 3.31 Å). O2 has 1 H at 1.02 Å, 1 P at 1.59 Å and 4 Cs (1 at 3.24, 2 at 3.60 and 1 at 3.83 Å). O3 has 1 H at 1.21 Å, 1 P at 1.56 Å and 3 Cs (1 at 3.09, 1 at 3.36 and 1 at 3.41 Å). The shortest Cs–P distance is 3.84 Å.", "Formation energy: −1.910 eV per atom, from bcc Cs (space group Im-3m), H₂ molecules, black P (space group Cmce; measured enthalpies start from red P or else from white P, which lies higher) and O₂ molecules.", "Magnetism: no moments survive from a start with parallel spins.", "Band gap (optB86b-vdW): 5.35 eV, indirect, from the zone-boundary point k = (0.5, 0, 0) to Γ. The least direct gap is 5.46 eV, at Γ. Here k is in the reciprocal axes of the conventional cell."]}, "run_times": {"this_calculation": ["The learned potential PET-MAD, first guess at the structure, which DFT may not use (16 atoms): 13 s on 4 vCPUs (Intel Xeon).", "VASP, optB86b-vdW single point, 2 runs (16 atoms): 49 s (24 k-points, spin-polarised, light settings) and 57 s (90 k-points) on 32 vCPUs (Intel Xeon).", "The learned potential PET-OMat, finite-difference Hessian to precondition DFT's relaxation (16 atoms): 11 s on 4 vCPUs (Intel Xeon).", "VASP, optB86b-vdW relaxation (16 atoms, 24 k-points, 3 steps): 1.7 min on 32 vCPUs (Intel Xeon).", "VASP, optB86b-vdW single point with band energies (16 atoms, 54 k-points, bands at 130 k-points): 1.8 min on 32 vCPUs (Intel Xeon).", "Together these used 2.8 vCPU-hours."]}}